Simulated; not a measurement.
{"formula": "Ti2O3", "space_group": "Cm", "property": "a calculation that gave no result", "of": {"calculation": "the spins' linear response", "settings": {"transition": "Néel", "functional": "r2SCAN"}}, "method": {"name": "the spins' linear response, for the crystal as relaxed in r²SCAN+U (U = 1.4 eV on Ti)", "program": "dft"}, "notes": ["The remaining notes are on the crystal's structure and ground state.", "r²SCAN+U can choose the wrong magnetic order, or give one to a crystal that really has none.", "A U can give moments to a compound with one d electron that really has none, as it does the metal SrVO₃, and VO₂, whose ions really pair."], "structure": {"cell": {"a": 13.804, "b": 3.092, "c": 5.19, "beta": 94.69}, "sites": [["Ti", "2a", 0, 0, 0], ["Ti", "2a", 0.1583, 0, 0.4226], ["Ti", "2a", 0.3681, 0, 0.4706], ["Ti", "2a", 0.7082, 0, 0.9319], ["O", "2a", 0.1176, 0, 0.7681], ["O", "2a", 0.2599, 0, 0.1667], ["O", "2a", 0.4338, 0, 0.806], ["O", "2a", 0.5992, 0, 0.1915], ["O", "2a", 0.7595, 0, 0.5928], ["O", "2a", 0.9352, 0, 0.3081]], "relaxed_in": "r²SCAN+U (U = 1.4 eV on Ti)", "starting_structure": "a calculated one from the Open Quantum Materials Database"}, "ground_state": {"method": "r²SCAN+U", "program": "dft", "energy_above_hull_meV_per_atom": 34, "magnetic_order": "antiferromagnetic"}, "notes_on_the_results": {"notes": ["The calculation in r²SCAN gave no ordering temperature. The response leaves out the U with which the crystal was relaxed. In this calculation its electrons settled in a metallic state, which is probably not their lowest, so there are no values.", "The remaining notes are on the crystal's structure and ground state.", "The crystal lies 34 meV per atom above another structure of this formula, one from OQMD in space group Immm.", "Another structure of this formula, one from the Materials Project in space group C2/c, lies 23 meV per atom below the crystal."]}, "run_times": {"this_calculation": ["r²SCAN single point (20 atoms, 72 k-points, spin-polarised, light settings): 38 s on 16 vCPUs (Intel Xeon)."]}}